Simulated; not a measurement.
{"formula": "Cs3Tl3GeBr8", "space_group": "R-3m", "property": "effective masses", "method": {"name": "r²SCAN+rVV10 without spin–orbit coupling or phonons, as the bare bands' conductivity masses, averaged over each edge's carriers at 300 K", "program": "The DFT code and BoltzTraP2 26.3.1", "known_error": "We have no test on bands as narrow as its holes', whose masses depend strongly on the functional, and whose real carriers often hop as small polarons, while in our tests the electrons' masses of 12 semiconductors were 8% off HSE06's."}, "notes": ["A carrier's mass is the harmonic mean over directions.", "The distance to the next band is the least at one k-point, among the states within 0.1 eV of the edge.", "Spin–orbit coupling on its heavy atoms can change the masses markedly.", "Coordinates of k are in the reciprocal axes of the conventional cell.", "The remaining notes are on the crystal's structure and ground state.", "Without spin–orbit coupling, the gap in r²SCAN+rVV10 of a halide of Tl or Pb is typically about 10% too narrow.", "With spin–orbit coupling a gap in r²SCAN+rVV10 is usually too narrow, so it needn't be nearer the real one than the gap without."], "structure": {"cell": {"a": 9.935, "c": 22.115}, "sites": [["Cs", "9d", 0.5, 0, 0.5], ["Tl", "9e", 0.5, 0, 0], ["Ge", "3b", 0, 0, 0.5], ["Br", "6c", 0, 0, 0.2588], ["Br", "18h", 0.1353, 0.8647, 0.5744]], "relaxed_in": "r²SCAN+rVV10", "starting_structure": "a calculated one from the Alexandria database"}, "values": {"electron_mass_mₑ": 0.64, "electron_masses_by_direction_mₑ": {"in the ab plane": 0.75, "along c": 0.49}, "electron_density_of_states_mass_mₑ": 1.3, "effective_density_of_conduction_states_at_300_K_per_cm3": 3.9e+19, "conduction_bottom_at": "zone-boundary point k = (0.5, 0, 0.5)", "distance_to_the_next_conduction_band_eV": 0.48, "hole_mass_mₑ": 11, "hole_masses_by_direction_mₑ": {"in the ab plane": 12, "along c": 11}, "hole_density_of_states_mass_mₑ": 13, "effective_density_of_valence_states_at_300_K_per_cm3": 1.2e+21, "valence_top_at": "zone-boundary point k = (0, 0.5, 1)", "distance_to_the_next_valence_band_eV": 0.1}, "ground_state": {"method": "r²SCAN+rVV10", "program": "dft", "energy_above_hull_meV_per_atom": 78, "magnetic_order": "none"}, "run_times": {"this_property": ["r²SCAN+rVV10 single point with band energies, 5 runs (15 atoms, 16 k-points): from 9 s (bands at 16 k-points) to 73 s (bands at 320 k-points) on 16 vCPUs, summing to 2.5 min.", "r²SCAN+rVV10 single point with band energies (15 atoms, 16 k-points, bands at 1 k-point): 9 s on 4 vCPUs (Intel Xeon).", "BoltzTraP2, band interpolation and Boltzmann transport (15 atoms, 6 bands, 297 irreducible k-points): 3 s on 4 vCPUs (Intel Xeon).", "Together these used 41 vCPU-minutes."]}}